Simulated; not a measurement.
{"formula": "CsGeCl3", "space_group": "R3m", "property": "spin–orbit splittings at the band edges", "method": {"name": "r²SCAN with spin–orbit coupling", "program": "dft", "known_error": "In our tests on 11 semiconductors with no atom heavier than tellurium, r²SCAN's split-off energies were typically 5% under the measured ones (in Carrier and Wei, arXiv:cond-mat/0403409), while its gaps are usually too narrow, and its spin splittings have had only one test against measurement (Sakano et al., arXiv:1205.3005)."}, "notes": ["The bands, and so the gap, were made self-consistent with spin–orbit coupling, with no atom moved.", "Coordinates of k are in the reciprocal axes of the conventional cell.", "The remaining notes are on the crystal's structure and ground state.", "The gap of a halide in r²SCAN+rVV10 is typically 25 to 35% too narrow, by our tests."], "values": {"r²SCAN_gap_without_the_coupling_eV": 2.02, "r²SCAN_gap_with_the_coupling_eV": 1.93, "valence_top_at": "near k = (0, 0.99, 0.5)", "conduction_bottom_at": "near k = (0.01, 0.96, 0.51)", "valence_spin_splitting_meV": 6, "valence_spin_splitting_coefficient_α_eV_Å": 0.24, "conduction_split_off_energy_eV": 0.16, "conduction_spin_splitting_meV": 51, "conduction_spin_splitting_coefficient_α_eV_Å": 0.75}, "structure": {"cell": {"a": 7.573, "c": 9.294}, "sites": [["Cs", "3a", 0, 0, 0], ["Ge", "3a", 0, 0, 0.4859], ["Cl", "9b", 0.1534, 0.8466, 0.3485]], "relaxed_in": "r²SCAN+rVV10", "starting_structure": "a calculated one from the Materials Project"}, "ground_state": {"method": "r²SCAN+rVV10", "program": "dft", "energy_above_hull_meV_per_atom": 0, "magnetic_order": "none"}, "notes_on_the_results": {"notes": ["Without the coupling, the conduction edge at the zone-boundary point k = (0, 0, 1.5) has three levels within 117 meV. With it, the second pair of levels there lies 139 meV higher than the first, and the third 221 meV higher. That fits one threefold level which the crystal field has split, with a split-off energy of 159 meV, though the levels' orbitals weren't examined.", "Without the coupling, the valence edge isn't a threefold level that lies clear of the other bands, so it gets no split-off energy.", "Spins at the valence edge: the band's two branches lie 5.7 meV apart. The edge lies 0.012 Å⁻¹ from the zone-boundary point k = (0, 0, 1.5), where time reversal makes them meet, and under 1 meV higher than the band there. Near that point they part by 2αk, with a linear coefficient α of 0.24 eV Å across [0 0 1] and next to nothing along it. The spins circle round the point at right angles to k, in Rashba's pattern. Their component along any one axis makes up at most 50% of their squared length, with each direction of k weighted by its splitting squared. By the same measure, Rashba's pattern makes up 100%.", "Spins at the conduction edge: the band's two branches lie 51 meV apart. The edge lies 0.037 Å⁻¹ from the zone-boundary point k = (0, 0, 1.5), where time reversal makes them meet, and 12 meV lower than the band there. Near that point they part by 2αk, with a linear coefficient α of 0.75 eV Å across [0 0 1] and next to nothing along it. The spins circle round the point at right angles to k, in Rashba's pattern. Their component along any one axis makes up at most 50% of their squared length, with each direction of k weighted by its splitting squared. By the same measure, Rashba's pattern makes up 100%."]}, "run_times": {"this_property": ["r²SCAN single point, 2 runs (5 atoms): 6 s (54 k-points) and 9 s (256 k-points) on 4 vCPUs (AMD EPYC).", "r²SCAN single point with band energies, 2 runs (5 atoms, 54 k-points): 7 s (bands at 17 k-points) and 9 s (bands at 69 k-points) on 4 vCPUs (AMD EPYC).", "r²SCAN+SOC single point with band energies (5 atoms, 54 k-points, with a search for the band edges over many further k-points): 11 s on 16 vCPUs (AMD EPYC).", "Together these used 5.0 vCPU-minutes."]}}